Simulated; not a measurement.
{"material": "LaCu₂ on 3C-SiC(001)", "family": "contacts to silicon carbide", "design": {"semiconductor": "3C-SiC", "face": "(001)", "contact": "LaCu2"}, "name": "LaCu₂ on 3C-SiC(001)", "semiconductor": "3C-SiC", "semiconductor_face": "(001)", "contact": "LaCu2", "contact_structure": "relaxed from COD 1524225", "contact_space_group": "P6/mmm", "spin": "none, so any magnetic order is left out", "terminating_element": null, "segregated_element": null, "method": "Periodic cells of alternating semiconductor and contact, each with two interfaces and its own orientation of the contact, which takes the strain. The learned potential PET-MAD chose each cell's endings and arrangement. Our DFT code then relaxed all but the semiconductor's middle in r²SCAN (PAW, 480 eV). A barrier joins r²SCAN's Fermi level to the bulk's HSE06 band edges through the electrostatic potential in that middle, with spin–orbit coupling in the valence edge. It and the interface energy are means of the cell's two interfaces. The interface energy is against the bulk semiconductor and the strained contact, whose strain energy is the learned potential's, at the chemical potentials given, which are in the middle of any range that is left free, and against the pure element for any added atoms. That with no reservoir has each cell at the potentials that favour it least, of those that the two crystals allow. A relaxation has settled once its forces are under 0.12 eV/Å and the next step promises under 0.03 eV, or once they are under 0.35 eV/Å and two steps have gained under 0.03 eV.", "check_against_measurements": {"summary": "This method failed its comparison with measurements on such contacts. Against 8 published barriers of cleanly laid or reacted contacts on bare 6H-SiC, it was 0.39 eV off (root mean square), and 0.18 eV too high on average. Seven more, on oxygen-covered 3C-SiC, were 0.71 eV too low. Over all 15, the difference between two contacts was 0.51 eV off, which is worse than the 0.41 eV of predicting none, and had the right sign in only 12 of 23 pairs that differ by 0.2 eV or more. Most compounds, and interface energies, are unchecked. The calculated gaps are 0.11 to 0.14 eV under the measured ones in Hara's thesis (Kyoto University). So these values are this method's, and aren't known to be a real contact's.", "properties": {}}, "notes": ["with one cell, the barrier is that of the arrangement found, and another search could give a different one", "every interface is clean and at 0 K; the search lets the outer 3 to 4 Å of each crystal mix, which for a reactive metal can take up most or all of the contact, as that may be only 11 Å thick", "the search is short and can miss the lowest arrangement, and the barriers have no image lowering or band bending", "the k-mesh is shifted to leave out the zone's centre, so states at a band's very edge aren't sampled; a negative barrier means that the Fermi level lies in the band, and its size is rough", "VASP supplied the band edges' small steps from the k-mesh to the true extrema, and the spin–orbit shift"], "electron_barrier_eV": 0.83, "hole_barrier_eV": 1.39, "hse06_band_gap_eV": 2.22, "interface_energy_J_per_m2": 1.38, "interface_energy_with_no_reservoir_J_per_m2": 1.67, "values_are": "means over the cells", "cells_without_a_result": 0, "barrier_standard_error_eV": 0.27, "barrier_standard_error_is": "from the 0.27 eV by which such a contact's cells usually scatter", "chemical_potentials_against_the_elements_eV": {"Si": -0.36, "C": -0.36, "La": -0.3, "Cu": -0.15}, "cells": [{"contact_face": "(10-12)", "contact_strains_percent": [3.8, 1.2], "area_angstrom2": 75.8, "formula": "C80Cu28La16Si86", "electron_barrier_eV": 0.83, "hole_barrier_eV": 1.39, "interface_energy_J_per_m2": 1.38, "rough_electron_barriers_at_the_semiconductors_upper_and_lower_faces_from_the_field_in_its_middle_eV": [1.02, 0.63], "k_mesh": [4, 4, 1], "largest_force_eV_per_angstrom": 0.044, "relaxation_settled": true, "thickest_mixed_layer_angstrom": 0.0, "contact_atoms": 44, "contact_atoms_over_3.6_angstrom_from_the_semiconductors": 28, "structure_from_the_learned_potential": {"lattice_angstrom": [[6.157, 6.157, 0.0], [-6.157, 6.157, 0.0], [1.853, -2.204, 35.656]], "species": ["La", "La", "Cu", "Cu", "Cu", "Cu", "La", "La", "Cu", "Cu", "La", "La", "Cu", "Cu", "Si", "Si", "Si", "Si", "Si", "Si", "Si", "Si", "C", "C", "C", "C", "C", "C", "C", "C", "Si", "Si", "Si", "Si", "Si", "Si", "Si", "Si", "C", "C", "C", "C", "C", "C", "C", "C", "Si", "Si", "Si", "Si", "Si", "Si", "Si", "Si", "C", "C", "C", "C", "C", "C", "C", "C", "Si", "Si", "Si", "Si", "Si", "Si", "Si", "Si", "C", "C", "C", "C", "C", "C", "C", "C", "Si", "Si", "Si", "Si", "Si", "Si", "Si", "Si", "C", "C", "C", "C", "C", "C", "C", "C", "Si", "Si", "Si", "Si", "Si", "Si", "Si", "Si", "C", "C", "C", "C", "C", "C", "C", "C", "Si", "Si", "Si", "Si", "Si", "Si", "Si", "Si", "C", "C", "C", "C", "C", "C", "C", "C", "Si", "Si", "Si", "Si", "Si", "Si", "Si", "Si", "C", "C", "C", "C", "C", "C", "C", "C", "Si", "Si", "Si", "Si", "Si", "Si", "Si", "Si", "C", "C", "C", "C", "C", "C", "C", "C", "Si", "Si", "Si", "Si", "Si", "Si", "Si", "Si", "C", "C", "C", "C", "C", "C", "C", "C", "Si", "Si", "Si", "Si", "Si", "Si", "La", "La", "Cu", "Cu", "Cu", "Cu", "La", "La", "Cu", "Cu", "Cu", "Cu", "La", "La", "Cu", "Cu", "Cu", "Cu", "La", "La", "Cu", "Cu", "Cu", "Cu", "La", "La", "Cu", "Cu", "Cu", "Cu"], "cartesian_positions_angstrom": [[0.824, 4.675, -14.959], [-2.255, 7.753, -14.959], [3.159, 6.955, -15.061], [0.08, 10.034, -15.061], [3.887, 4.56, -14.498], [0.809, 7.638, -14.498], [-2.816, 4.039, -13.198], [0.263, 0.96, -13.198], [2.316, 3.318, -12.609], [-0.763, 6.396, -12.609], [2.796, 6.293, -12.355], [-0.283, 9.371, -12.355], [-3.001, 7.287, -11.994], [0.078, 4.209, -11.994], [-4.326, 4.671, -10.44], [-1.247, 1.593, -10.441], [1.396, 1.542, -10.366], [-1.683, 4.621, -10.366], [-1.379, 7.609, -10.282], [1.699, 4.53, -10.282], [1.222, 7.728, -10.304], [4.301, 4.65, -10.304], [1.52, 9.29, -9.284], [4.598, 6.212, -9.285], [1.533, 6.156, -9.282], [-1.546, 9.235, -9.282], [-4.596, 6.157, -9.266], [-1.517, 3.078, -9.266], [-1.54, 6.114, -9.204], [1.539, 3.036, -9.204], [3.08, 9.229, -8.2], [0.001, 12.308, -8.2], [-0.003, 9.276, -8.183], [3.076, 6.197, -8.183], [0.002, 6.142, -8.155], [-3.076, 9.221, -8.155], [-0.005, 3.079, -8.148], [-3.083, 6.158, -8.148], [0.003, 7.712, -7.101], [3.081, 4.634, -7.1], [-0.004, 1.527, -7.086], [-0.009, 10.789, -7.083], [-3.082, 4.606, -7.087], [3.068, 7.71, -7.084], [-3.073, 7.693, -7.064], [0.006, 4.613, -7.064], [1.537, 10.774, -5.993], [4.615, 7.695, -5.993], [1.535, 7.705, -5.992], [4.614, 4.626, -5.992], [-1.532, 7.699, -5.988], [1.536, 1.536, -5.986], [1.546, 4.621, -5.987], [-1.543, 4.615, -5.987], [-1.54, 3.077, -4.9], [-1.538, 6.158, -4.9], [-4.618, 6.155, -4.9], [1.541, 3.079, -4.901], [1.54, 6.162, -4.902], [1.536, 9.239, -4.9], [-1.539, 9.24, -4.902], [4.615, 6.16, -4.9], [0.0, 0.0, -3.81], [0.0, 3.079, -3.81], [-3.079, 3.079, -3.81], [-3.079, 6.157, -3.81], [3.079, 3.079, -3.81], [3.079, 6.157, -3.81], [0.0, 6.157, -3.81], [0.0, 9.236, -3.81], [0.0, 1.539, -2.721], [0.0, 4.618, -2.721], [-3.079, 4.618, -2.721], [-3.079, 7.696, -2.721], [3.079, 4.618, -2.721], [3.079, 7.696, -2.721], [0.0, 7.696, -2.721], [0.0, 10.775, -2.721], [1.539, 10.775, -1.633], [1.539, 1.539, -1.633], [4.618, 7.696, -1.633], [-1.539, 4.618, -1.633], [-1.539, 7.696, -1.633], [4.618, 4.618, -1.633], [1.539, 4.618, -1.633], [1.539, 7.696, -1.633], [-4.618, 6.157, -0.544], [1.539, 3.079, -0.544], [-1.539, 3.079, -0.544], [-1.539, 6.157, -0.544], [-1.539, 9.236, -0.544], [4.618, 6.157, -0.544], [1.539, 6.157, -0.544], [1.539, 9.236, -0.544], [-3.079, 3.079, 0.544], [-3.079, 6.157, 0.544], [0.0, 0.0, 0.544], [0.0, 3.079, 0.544], [0.0, 6.157, 0.544], [0.0, 9.236, 0.544], [3.079, 3.079, 0.544], [3.079, 6.157, 0.544], [-3.079, 4.618, 1.633], [-3.079, 7.696, 1.633], [0.0, 1.539, 1.633], [0.0, 4.618, 1.633], [0.0, 7.696, 1.633], [0.0, 10.775, 1.633], [3.079, 4.618, 1.633], [3.079, 7.696, 1.633], [4.618, 7.696, 2.721], [-1.539, 4.618, 2.721], [-4.618, 4.618, 2.721], [1.539, 1.539, 2.721], [1.539, 4.618, 2.721], [1.539, 7.696, 2.721], [-1.539, 7.696, 2.721], [4.618, 4.618, 2.721], [-1.539, 3.079, 3.81], [-1.539, 6.157, 3.81], [-4.618, 6.157, 3.81], [1.539, 3.079, 3.81], [1.539, 6.157, 3.81], [1.539, 9.236, 3.81], [-1.539, 9.236, 3.81], [4.618, 6.157, 3.81], [-0.0, -0.001, 4.903], [0.001, 3.078, 4.903], [-3.079, 3.078, 4.903], [-3.078, 6.157, 4.902], [3.079, 3.076, 4.902], [3.078, 6.153, 4.903], [0.001, 6.155, 4.902], [-0.0, 9.232, 4.903], [3.072, 7.692, 5.988], [0.004, 4.617, 5.989], [0.002, 7.692, 5.989], [3.082, 4.613, 5.989], [-3.075, 7.696, 5.989], [-0.006, 10.772, 5.989], [0.0, 1.539, 5.99], [-3.077, 4.618, 5.99], [4.612, 7.692, 7.076], [1.534, 10.77, 7.075], [-1.533, 4.62, 7.085], [-1.534, 7.696, 7.086], [1.544, 1.542, 7.084], [1.545, 4.616, 7.085], [1.536, 7.684, 7.093], [-1.543, 10.762, 7.094], [-1.54, 3.07, 8.163], [-4.618, 6.148, 8.161], [4.601, 6.159, 8.164], [1.522, 9.238, 8.165], [-1.523, 6.163, 8.171], [1.556, 3.084, 8.171], [1.541, 6.142, 8.186], [-1.537, 9.221, 8.188], [3.063, 9.234, 9.228], [6.142, 6.155, 9.227], [-3.059, 6.176, 9.249], [0.02, 3.098, 9.249], [-0.007, 9.201, 9.297], [3.071, 6.122, 9.296], [0.01, 6.149, 9.31], [-3.069, 9.228, 9.311], [-3.088, 4.62, 10.332], [-0.042, 4.6, 10.322], [-3.121, 7.678, 10.323], [-0.01, 1.541, 10.332], [3.077, 7.713, 10.344], [-0.001, 10.792, 10.344], [0.066, 7.688, 10.364], [3.145, 4.61, 10.364], [-1.536, 4.292, 11.35], [-4.615, 7.37, 11.35], [-4.613, 4.81, 11.412], [-1.534, 1.731, 11.412], [1.551, 7.768, 11.445], [4.63, 4.69, 11.445], [-1.575, 7.338, 12.3], [1.503, 4.26, 12.3], [0.646, 9.493, 13.026], [3.724, 6.414, 13.026], [1.362, 7.091, 13.682], [-1.716, 10.17, 13.682], [-2.729, 3.275, 13.95], [-5.808, 6.354, 13.95], [-0.402, 5.478, 14.55], [-3.481, 8.557, 14.55], [0.311, 3.127, 15.13], [-2.767, 6.205, 15.13], [-0.59, 8.36, 15.855], [2.489, 5.282, 15.855], [-4.433, 4.589, 16.074], [-1.355, 1.511, 16.074], [-0.66, 11.416, 16.599], [2.418, 8.337, 16.599], [-1.38, 4.52, 17.343], [-4.459, 7.598, 17.343], [-2.119, 9.944, 18.213], [0.959, 6.865, 18.213], [1.631, 4.469, 18.7], [-1.448, 7.548, 18.7], [0.915, 9.897, 18.803], [3.993, 6.819, 18.803], [-0.099, 2.736, 19.558], [-3.177, 5.814, 19.558], [-2.479, 3.414, 20.177], [-5.558, 6.493, 20.177]]}, "structure_relaxed_in_r2scan": {"lattice_angstrom": [[6.157, 6.157, 0.0], [-6.157, 6.157, 0.0], [1.946, -2.198, 35.757]], "species": ["La", "La", "Cu", "Cu", "Cu", "Cu", "La", "La", "Cu", "Cu", "La", "La", "Cu", "Cu", "Si", "Si", "Si", "Si", "Si", "Si", "Si", "Si", "C", "C", "C", "C", "C", "C", "C", "C", "Si", "Si", "Si", "Si", "Si", "Si", "Si", "Si", "C", "C", "C", "C", "C", "C", "C", "C", "Si", "Si", "Si", "Si", "Si", "Si", "Si", "Si", "C", "C", "C", "C", "C", "C", "C", "C", "Si", "Si", "Si", "Si", "Si", "Si", "Si", "Si", "C", "C", "C", "C", "C", "C", "C", "C", "Si", "Si", "Si", "Si", "Si", "Si", "Si", "Si", "C", "C", "C", "C", "C", "C", "C", "C", "Si", "Si", "Si", "Si", "Si", "Si", "Si", "Si", "C", "C", "C", "C", "C", "C", "C", "C", "Si", "Si", "Si", "Si", "Si", "Si", "Si", "Si", "C", "C", "C", "C", "C", "C", "C", "C", "Si", "Si", "Si", "Si", "Si", "Si", "Si", "Si", "C", "C", "C", "C", "C", "C", "C", "C", "Si", "Si", "Si", "Si", "Si", "Si", "Si", "Si", "C", "C", "C", "C", "C", "C", "C", "C", "Si", "Si", "Si", "Si", "Si", "Si", "Si", "Si", "C", "C", "C", "C", "C", "C", "C", "C", "Si", "Si", "Si", "Si", "Si", "Si", "La", "La", "Cu", "Cu", "Cu", "Cu", "La", "La", "Cu", "Cu", "Cu", "Cu", "La", "La", "Cu", "Cu", "Cu", "Cu", "La", "La", "Cu", "Cu", "Cu", "Cu", "La", "La", "Cu", "Cu", "Cu", "Cu"], "cartesian_positions_angstrom": [[0.838, 4.638, -15.008], [-2.241, 7.717, -15.008], [3.165, 6.982, -15.045], [0.087, 10.06, -15.045], [3.865, 4.534, -14.581], [0.787, 7.612, -14.581], [-2.92, 3.934, -13.141], [0.158, 0.855, -13.141], [2.218, 3.27, -12.634], [-0.86, 6.349, -12.634], [2.699, 6.199, -12.42], [-0.379, 9.277, -12.42], [-3.035, 7.308, -11.986], [0.044, 4.229, -11.986], [-4.368, 4.633, -10.422], [-1.29, 1.555, -10.422], [1.366, 1.528, -10.361], [-1.712, 4.607, -10.362], [-1.387, 7.615, -10.284], [1.691, 4.537, -10.284], [1.258, 7.75, -10.325], [4.336, 4.672, -10.326], [1.525, 9.269, -9.257], [4.604, 6.191, -9.257], [1.534, 6.16, -9.278], [-1.545, 9.238, -9.278], [-4.609, 6.14, -9.268], [-1.53, 3.062, -9.269], [-1.546, 6.111, -9.217], [1.532, 3.032, -9.217], [3.078, 9.215, -8.185], [-0.001, 12.294, -8.185], [-0.004, 9.269, -8.171], [3.074, 6.191, -8.171], [-0.002, 6.136, -8.162], [-3.081, 9.213, -8.162], [-0.013, 3.077, -8.156], [-3.091, 6.155, -8.156], [-0.002, 7.7, -7.097], [3.077, 4.622, -7.098], [-0.002, 1.525, -7.088], [-0.008, 10.78, -7.069], [-3.081, 4.603, -7.088], [3.071, 7.702, -7.069], [-3.076, 7.69, -7.068], [0.003, 4.612, -7.068], [1.539, 10.771, -5.99], [4.618, 7.692, -5.989], [1.533, 7.7, -5.989], [4.61, 4.621, -5.99], [-1.536, 7.693, -5.989], [1.535, 1.536, -5.988], [1.543, 4.614, -5.989], [-1.544, 4.614, -5.988], [-1.538, 3.075, -4.901], [-1.538, 6.154, -4.901], [-4.617, 6.154, -4.901], [1.541, 3.076, -4.901], [1.539, 6.156, -4.903], [1.537, 9.235, -4.899], [-1.539, 9.235, -4.903], [4.616, 6.156, -4.899], [0.0, 0.0, -3.81], [0.0, 3.079, -3.81], [-3.079, 3.079, -3.81], [-3.079, 6.157, -3.81], [3.079, 3.079, -3.81], [3.079, 6.157, -3.81], [0.0, 6.157, -3.81], [0.0, 9.236, -3.81], [0.0, 1.539, -2.721], [0.0, 4.618, -2.721], [-3.079, 4.618, -2.721], [-3.079, 7.696, -2.721], [3.079, 4.618, -2.721], [3.079, 7.696, -2.721], [0.0, 7.696, -2.721], [0.0, 10.775, -2.721], [1.539, 10.775, -1.633], [1.539, 1.539, -1.633], [4.618, 7.696, -1.633], [-1.539, 4.618, -1.633], [-1.539, 7.696, -1.633], [4.618, 4.618, -1.633], [1.539, 4.618, -1.633], [1.539, 7.696, -1.633], [-4.618, 6.157, -0.544], [1.539, 3.079, -0.544], [-1.539, 3.079, -0.544], [-1.539, 6.157, -0.544], [-1.539, 9.236, -0.544], [4.618, 6.157, -0.544], [1.539, 6.157, -0.544], [1.539, 9.236, -0.544], [-3.079, 3.079, 0.544], [-3.079, 6.157, 0.544], [0.0, 0.0, 0.544], [0.0, 3.079, 0.544], [0.0, 6.157, 0.544], [0.0, 9.236, 0.544], [3.079, 3.079, 0.544], [3.079, 6.157, 0.544], [-3.079, 4.618, 1.633], [-3.079, 7.696, 1.633], [0.0, 1.539, 1.633], [0.0, 4.618, 1.633], [0.0, 7.696, 1.633], [0.0, 10.775, 1.633], [3.079, 4.618, 1.633], [3.079, 7.696, 1.633], [4.618, 7.696, 2.721], [-1.539, 4.618, 2.721], [-4.618, 4.618, 2.721], [1.539, 1.539, 2.721], [1.539, 4.618, 2.721], [1.539, 7.696, 2.721], [-1.539, 7.696, 2.721], [4.618, 4.618, 2.721], [-1.539, 3.079, 3.81], [-1.539, 6.157, 3.81], [-4.618, 6.157, 3.81], [1.539, 3.079, 3.81], [1.539, 6.157, 3.81], [1.539, 9.236, 3.81], [-1.539, 9.236, 3.81], [4.618, 6.157, 3.81], [-0.001, -0.001, 4.901], [0.001, 3.08, 4.901], [-3.08, 3.078, 4.902], [-3.078, 6.159, 4.901], [3.079, 3.077, 4.9], [3.078, 6.154, 4.901], [0.0, 6.156, 4.9], [-0.001, 9.233, 4.901], [3.073, 7.694, 5.988], [0.005, 4.619, 5.988], [0.002, 7.694, 5.989], [3.08, 4.615, 5.989], [-3.073, 7.698, 5.989], [-0.006, 10.772, 5.988], [0.002, 1.54, 5.988], [-3.075, 4.619, 5.988], [4.613, 7.694, 7.069], [1.535, 10.773, 7.069], [-1.532, 4.623, 7.079], [-1.533, 7.696, 7.084], [1.546, 1.544, 7.078], [1.545, 4.617, 7.084], [1.535, 7.686, 7.089], [-1.544, 10.765, 7.089], [-1.535, 3.071, 8.155], [-4.614, 6.15, 8.155], [4.601, 6.163, 8.162], [1.523, 9.242, 8.162], [-1.518, 6.164, 8.166], [1.56, 3.086, 8.165], [1.541, 6.145, 8.183], [-1.538, 9.223, 8.184], [3.068, 9.241, 9.215], [6.146, 6.162, 9.215], [-3.054, 6.178, 9.237], [0.025, 3.1, 9.236], [-0.012, 9.21, 9.29], [3.066, 6.131, 9.291], [0.011, 6.15, 9.306], [-3.068, 9.228, 9.306], [-3.084, 4.618, 10.319], [-0.046, 4.594, 10.328], [-3.124, 7.672, 10.328], [-0.006, 1.54, 10.319], [3.083, 7.724, 10.345], [0.004, 10.802, 10.345], [0.065, 7.694, 10.372], [3.144, 4.616, 10.372], [-1.542, 4.295, 11.367], [-4.62, 7.374, 11.367], [-4.602, 4.772, 11.408], [-1.524, 1.693, 11.409], [1.557, 7.84, 11.439], [4.635, 4.762, 11.439], [-1.584, 7.342, 12.246], [1.495, 4.263, 12.246], [0.741, 9.459, 13.055], [3.82, 6.38, 13.055], [1.424, 7.047, 13.649], [-1.655, 10.126, 13.649], [-2.68, 3.241, 13.941], [-5.758, 6.32, 13.941], [-0.364, 5.452, 14.571], [-3.443, 8.53, 14.571], [0.329, 3.062, 15.159], [-2.75, 6.14, 15.159], [-0.552, 8.306, 15.824], [2.526, 5.227, 15.824], [-4.45, 4.511, 16.073], [-1.372, 1.432, 16.073], [-0.632, 11.388, 16.641], [2.446, 8.309, 16.641], [-1.364, 4.469, 17.377], [-4.442, 7.547, 17.377], [-2.12, 9.871, 18.225], [0.959, 6.792, 18.225], [1.644, 4.402, 18.691], [-1.434, 7.48, 18.691], [0.91, 9.847, 18.859], [3.989, 6.769, 18.859], [-0.04, 2.702, 19.613], [-3.118, 5.781, 19.613], [-2.411, 3.4, 20.205], [-5.49, 6.478, 20.205]]}}], "notes_on_the_results": {"notes": ["the search could add or remove atoms at the chemical potentials given, as if from a reservoir, and the interface energy includes what that gained; had the two crystals been their only source, with pure elements left over, the same cells would give 1.67 J/m², or less if those elements reacted in turn"]}, "run_times": ["structure search with the learned potential PET-MAD (210 atoms): 1,062 s on 16 vCPUs (AMD EPYC).", "r²SCAN relaxation in our DFT code (210 atoms): 433 s on 16 vCPUs (Intel Xeon).", "r²SCAN single point in our DFT code (210 atoms): 1,803 s on 16 vCPUs (Intel Xeon)."]}